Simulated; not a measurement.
{"series": "Al adatoms on Au(111), under strain", "what_changes": "the biaxial strain", "about": "These values are gathered from the members' own records, and the series may have further members that aren't given here. A pair of members is compared in the methods that have both. The methods disagree on it if two put it in opposite orders, each by more than any stated margin, and it's otherwise too close to tell if one is within that margin. Signs are counted likewise. A percentage is null where the mean size is within the margin. Agreement between methods doesn't show that they're right.", "quantities": [{"quantity": "barrier for hopping, in the easiest direction, in eV", "methods_and_checks": [{"for": ["3% of biaxial compression", "1.5% of biaxial compression", "1.5% of biaxial tension", "3% of biaxial tension"], "about": "Plane-wave PAW in the DFT code. Sites and paths were searched on a learned potential that was corrected to each member's first method, and were converged in every semilocal one, while any hybrid's values are single points. A barrier for hopping is the highest saddle on the lowest route that was found from the adatom's lowest site to a copy of it, less that site's energy. On flat faces, mostly of metals, r²SCAN+rVV10's barriers have a median error of 26% against 87 measurements, which misses our mark of 20%. No strained, capped, alloyed or partly covered metal was among them."}, {"for": ["no strain"], "about": "Plane-wave PAW in the DFT code. Sites and paths were searched on a learned potential that was corrected to each member's first method, and were converged in every semilocal one, while any hybrid's values are single points. A barrier for hopping is the highest saddle on the lowest route that was found from the adatom's lowest site to a copy of it, less that site's energy. On flat faces, mostly of metals, r²SCAN+rVV10's barriers have a median error of 26% against 87 measurements, which misses our mark of 20%."}], "members": [{"member": "3% of biaxial compression", "r²SCAN+rVV10": 0.102, "PBEsol": 0.109, "RPBE": 0.063}, {"member": "1.5% of biaxial compression", "r²SCAN+rVV10": 0.109, "PBEsol": 0.113, "RPBE": 0.07}, {"member": "no strain", "r²SCAN+rVV10": 0.086, "PBEsol": 0.092, "RPBE": 0.053}, {"member": "1.5% of biaxial tension", "note": "Its own record lists a doubt, and the adatom is only metastable on the surface. A rearranged structure has an adsorption energy of -4.11 eV in r²SCAN+rVV10.", "r²SCAN+rVV10": 0.09, "PBEsol": 0.082, "RPBE": 0.088}, {"member": "3% of biaxial tension", "note": "Its own record lists a doubt, and the adatom is only metastable on the surface. A rearranged structure has an adsorption energy of -4.19 eV in r²SCAN+rVV10.", "r²SCAN+rVV10": 0.139, "PBEsol": 0.121, "RPBE": 0.142}], "agreement": {"margin": 0.02, "all methods": {"on_each_member's_sign": {"agree": 5, "disagree": 0}, "on_each_pair's_order": {"agree": 2, "disagree": 1, "too_close_to_tell": 7}}, "PBEsol against r²SCAN+rVV10": {"on_each_member's_sign": {"agree": 5, "disagree": 0}, "on_each_pair's_order": {"agree": 3, "disagree": 0, "too_close_to_tell": 7}, "mean_difference": -0.0018, "mean_absolute_difference_as_percent_of_the_mean_size": 8.2, "mean_absolute_difference_in_changes_between_members_as_percent_of_their_mean_size": 51.2}, "RPBE against r²SCAN+rVV10": {"on_each_member's_sign": {"agree": 5, "disagree": 0}, "on_each_pair's_order": {"agree": 4, "disagree": 0, "too_close_to_tell": 6}, "mean_difference": -0.022, "mean_absolute_difference_as_percent_of_the_mean_size": 22.1, "mean_absolute_difference_in_changes_between_members_as_percent_of_their_mean_size": 96.8}}}, {"quantity": "barrier for exchange with a surface atom, in eV", "methods_and_checks": [{"for": ["3% of biaxial compression", "1.5% of biaxial compression", "1.5% of biaxial tension", "3% of biaxial tension"], "about": "Plane-wave PAW in the DFT code. Sites and paths were searched on a learned potential that was corrected to each member's first method, and were converged in every semilocal one, while any hybrid's values are single points. In an exchange the adatom takes a surface atom's place, and that atom becomes the adatom. On flat faces, mostly of metals, r²SCAN+rVV10's barriers have a median error of 26% against 87 measurements, which misses our mark of 20%. No strained, capped, alloyed or partly covered metal was among them."}, {"for": ["no strain"], "about": "Plane-wave PAW in the DFT code. Sites and paths were searched on a learned potential that was corrected to each member's first method, and were converged in every semilocal one, while any hybrid's values are single points. In an exchange the adatom takes a surface atom's place, and that atom becomes the adatom. On flat faces, mostly of metals, r²SCAN+rVV10's barriers have a median error of 26% against 87 measurements, which misses our mark of 20%."}], "members": [{"member": "3% of biaxial compression", "r²SCAN+rVV10": 0.299, "PBEsol": 0.391, "RPBE": 0.126}, {"member": "1.5% of biaxial compression", "r²SCAN+rVV10": 0.252, "PBEsol": 0.367, "RPBE": 0.094}, {"member": "no strain", "r²SCAN+rVV10": 0.198, "PBEsol": 0.322, "RPBE": 0.05}, {"member": "1.5% of biaxial tension", "note": "Its own record lists a doubt, and the adatom is only metastable on the surface. A rearranged structure has an adsorption energy of -4.11 eV in r²SCAN+rVV10.", "r²SCAN+rVV10": 0.162, "PBEsol": 0.263, "RPBE": 0.034}, {"member": "3% of biaxial tension", "note": "Its own record lists a doubt, and the adatom is only metastable on the surface. A rearranged structure has an adsorption energy of -4.19 eV in r²SCAN+rVV10.", "r²SCAN+rVV10": 0.077, "PBEsol": 0.14, "RPBE": 0.008}], "agreement": {"margin": 0.02, "all methods": {"on_each_member's_sign": {"agree": 4, "disagree": 0, "too_close_to_tell": 1}, "on_each_pair's_order": {"agree": 9, "disagree": 0, "too_close_to_tell": 1}}, "PBEsol against r²SCAN+rVV10": {"on_each_member's_sign": {"agree": 5, "disagree": 0}, "on_each_pair's_order": {"agree": 10, "disagree": 0}, "mean_difference": 0.099, "mean_absolute_difference_as_percent_of_the_mean_size": 50.1, "mean_absolute_difference_in_changes_between_members_as_percent_of_their_mean_size": 27.2}, "RPBE against r²SCAN+rVV10": {"on_each_member's_sign": {"agree": 4, "disagree": 0, "too_close_to_tell": 1}, "on_each_pair's_order": {"agree": 9, "disagree": 0, "too_close_to_tell": 1}, "mean_difference": -0.135, "mean_absolute_difference_as_percent_of_the_mean_size": 68.4, "mean_absolute_difference_in_changes_between_members_as_percent_of_their_mean_size": 44.6}}}, {"quantity": "adsorption energy, in eV", "methods_and_checks": ["Plane-wave PAW in the DFT code. Sites and paths were searched on a learned potential that was corrected to each member's first method, and were converged in every semilocal one, while any hybrid's values are single points. An adsorption energy is from the clean slab and the free atom, and is negative where the atom binds. Against 26 measured adsorption energies of metal atoms, nearly all on metals, r²SCAN+rVV10's median error is 26% (0.53 eV; always guessing the measured median gives 15%), and it binds too strongly in 21. That misses our mark of 10%."], "members": [{"member": "3% of biaxial compression", "r²SCAN+rVV10": -3.704, "PBEsol": -3.739, "RPBE": -3.022}, {"member": "1.5% of biaxial compression", "r²SCAN+rVV10": -3.564, "PBEsol": -3.641, "RPBE": -2.882}, {"member": "no strain", "r²SCAN+rVV10": -3.529, "PBEsol": -3.686, "RPBE": -2.884}, {"member": "1.5% of biaxial tension", "note": "Its own record lists a doubt, and the adatom is only metastable on the surface. A rearranged structure has an adsorption energy of -4.11 eV in r²SCAN+rVV10.", "r²SCAN+rVV10": -3.691, "PBEsol": -3.838, "RPBE": -3.069}, {"member": "3% of biaxial tension", "note": "Its own record lists a doubt, and the adatom is only metastable on the surface. A rearranged structure has an adsorption energy of -4.19 eV in r²SCAN+rVV10.", "r²SCAN+rVV10": -3.909, "PBEsol": -3.993, "RPBE": -3.316}], "agreement": {"margin": 0.02, "all methods": {"on_each_member's_sign": {"agree": 5, "disagree": 0}, "on_each_pair's_order": {"agree": 8, "disagree": 1, "too_close_to_tell": 1}}, "PBEsol against r²SCAN+rVV10": {"on_each_member's_sign": {"agree": 5, "disagree": 0}, "on_each_pair's_order": {"agree": 8, "disagree": 1, "too_close_to_tell": 1}, "mean_difference": -0.1, "mean_absolute_difference_as_percent_of_the_mean_size": 2.7, "mean_absolute_difference_in_changes_between_members_as_percent_of_their_mean_size": 34.9}, "RPBE against r²SCAN+rVV10": {"on_each_member's_sign": {"agree": 5, "disagree": 0}, "on_each_pair's_order": {"agree": 8, "disagree": 0, "too_close_to_tell": 2}, "mean_difference": 0.645, "mean_absolute_difference_as_percent_of_the_mean_size": 17.5, "mean_absolute_difference_in_changes_between_members_as_percent_of_their_mean_size": 26.4}}}]}